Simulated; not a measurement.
{"formula": "HgMnSe2", "space_group": "P3m1", "property": "refractive index and optical absorption", "method": {"name": "r²SCAN+rVV10 by independent particles, moved to HSE06's gap, without excitons, local fields, phonons or spin–orbit coupling", "program": "dft", "known_error": "In our test on PbTe, whose gap spin–orbit coupling nearly closes, this method falsely made it a solar cell of 28% efficiency."}, "notes": ["In a magnet one shift for all transitions is crude, and those within an ion's own shell, which colour many such crystals, are missing. If p, d or f levels of Hg form a band edge, spin–orbit coupling mixes them, which can brighten a weak or forbidden transition, though not one that parity forbids, and can shrink the spread between polarisations.", "Spin–orbit coupling, which is left out, may change the gap and this spectrum.", "HSE06 can hold up moments and open a false gap in a compound that is really a metal, as many with one d electron or a mixed valence are.", "The onsets share the error of HSE06's gap. In our tests on 44 magnetic insulators of 3d metals, HSE06 missed the measured gap, mostly an edge of absorption, by 0.7 eV on average, and was usually too wide.", "The remaining notes are on the crystal's structure and ground state.", "r²SCAN+rVV10 can choose the wrong magnetic order, or give one to a crystal that really has none."], "caution": "Some of these results are doubtful; see the notes after them.", "values": {"refractive_index_at_long_wavelengths": 5.34, "electronic_permittivity": 28.5, "refractive_index_at_589_nm": 3.12, "refractive_index_at_589_nm_by_polarisation": {"across c": 3.4, "along c": 2.58}, "birefringence_at_long_wavelengths": 0.55, "birefringence_at_589_nm": 0.816, "abbe_number": null, "onset_of_direct_absorption_at_1_per_μm_eV": 0.52, "onset_above_band_gap_eV": 0.45, "onset_of_direct_absorption_at_10_per_μm_eV": 0.74, "direct_absorption_at_589_nm_per_μm": 47, "efficiency_of_an_ideal_solar_cell_0.5_μm_thick_by_direct_absorption_percent": 0.1}, "structure": {"cell": {"a": 3.523, "c": 8.876}, "sites": [["Hg", "1a", 0, 0, 0], ["Mn", "1b", "1/3", "2/3", 0.4792], ["Se", "1a", 0, 0, 0.6381], ["Se", "1c", "2/3", "1/3", 0.3203]], "relaxed_in": "r²SCAN+rVV10", "starting_structure": "a calculated one from the Alexandria database"}, "ground_state": {"method": "r²SCAN+rVV10", "program": "dft", "energy_above_hull_meV_per_atom": 110, "magnetic_order": "antiferromagnetic"}, "notes_on_the_results": {"notes": ["Spin–orbit coupling takes much of r²SCAN+rVV10's gap, so this spectrum, which lacks it, may be far from the real one.", "Every transition is moved down by 0.13 eV, which makes the least direct gap 0.38 eV, as in HSE06. The band gap in HSE06 is 0.08 eV, and without phonons nothing is absorbed between the two.", "The transition across r²SCAN+rVV10's least direct gap is weak: its Kane energy 2|p|²/m is 0.34 eV, as a mean over polarisations (0.51 across c and 0.00 along c). The first transition at that point whose mean Kane energy is 1 eV or more lies 0.53 eV higher.", "Some polarisation reaches 1 per μm at 0.41 eV, and at 0.56 eV all of them do, a spread of 0.15 eV. By axis, it is first reached at 0.41 eV across c and 0.56 eV along c. In between, the strongest absorption falls back to 1.3 per μm, at 0.52 eV.", "Up to 7 eV, the mean ε₂, smoothed by 0.1 eV, has a peak of 36 at 1.1 eV.", "Light of 589 nm lies above the direct gap, so the index there is the real part of a complex one, which we haven't tested and which can change fast with the wavelength. The mean index doesn't rise from 656 nm to 486, where it is 2.73 and 2.56, so it has no Abbe number.", "Sunlight (AM1.5G) offers 69.0 mA/cm² above the band gap of 0.08 eV, of which a film 500 nm thick on a mirror, with no reflection at its front, absorbs 65.8 by direct transitions. With only the radiative loss of a perfect absorber with that gap, a film's efficiency would be 0.1%.", "The remaining notes are on the crystal's structure and ground state.", "The crystal's strongest bonds, judged by their lengths, formed layers before its relaxation, and now form a three-dimensional network.", "Another structure of this formula, one built by analogy with a form of ZnMnSe₂, in space group R3m, lies 71 meV per atom below the crystal.", "Calculated moments can open a gap as narrow as this crystal's in one that is really a metal, as r²SCAN's do in TaSe₂, though a real gap may also be wider."]}, "run_times": {"this_property": ["HSE06 single point with band energies, 4 runs (8 atoms, 36 k-points, spin-polarised): from 36 s (bands at 7 k-points) to 1.8 min (bands at 3 k-points) on 16 vCPUs, summing to 4.2 min.", "PBEsol+U single point, 6 runs (8 atoms, 16 k-points, spin-polarised): 7 to 13 s each on 4 vCPUs (Intel Xeon), summing to 56 s.", "PBEsol+U search for the lowest filling of the orbitals (8 atoms, 16 k-points, spin-polarised, light settings): 17 s on 4 vCPUs (Intel Xeon).", "r²SCAN+rVV10 single point with independent-particle optics (8 atoms, 1,444 k-points, 113 bands, k·p interpolation between the k-points, spin-polarised): 99 s on 16 vCPUs (Intel Xeon).", "r²SCAN+rVV10 single point with independent-particle optics (8 atoms, 1,444 k-points, 1 k-point for the optics, 23 empty bands, spin-polarised): 2.6 min on 16 vCPUs (Intel Xeon).", "Together these used 2.3 vCPU-hours."]}}